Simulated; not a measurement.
{"formula": "CaPdCuZn", "space_group": "R3m", "property": "optical response and colour of a metal", "method": {"name": "r²SCAN", "program": "dft", "known_error": "In our tests on 21 metals, its reflectance near 633 nm missed the measured one by 4 percentage points in the median, but by 19 to 28 in copper, TiN and AuAl₂, and in an earlier test by 38 in VN."}, "notes": ["The spectrum is that of independent particles, without local fields or spin–orbit coupling. The free electrons' damping isn't calculated, but taken as 0.1 eV. The transitions between bands are smeared by 0.1 eV, and their lifetimes, which would smooth peaks and dips, are left out.", "A reflectance is a flat surface's at normal incidence, and the colour is that of its mirror reflection in daylight. They and ε are means over polarisations. The film is free-standing and has that mean ε, and the sunlight is AM1.5G. The sphere is far smaller than the wavelength, and a value for a range is a mean over photon energy.", "r²SCAN puts the filled d bands of Cu too high, so any transitions from them begin too low, in a true metal by some tenths of an eV.", "The lowest plasmon is taken as the first energy at which ε₁ rises through zero with an ε₂ under 2, or under 5 if that zero is sharp. The strongest peak of energy loss can lie far higher."], "structure": {"cell": {"a": 4.293, "c": 14.648}, "sites": [["Ca", "3a", 0, 0, 0], ["Pd", "3a", 0, 0, 0.1982], ["Cu", "3a", 0, 0, 0.8052], ["Zn", "3a", 0, 0, 0.4986]], "relaxed_in": "r²SCAN", "starting_structure": "a calculated one from the Alexandria database"}, "values": {"unscreened_plasma_energy_of_free_electrons_eV": 6.4, "least_unscreened_plasma_energy_over_polarisations_eV": 4.69, "polarisation_of_plasmon_and_onset": "across c", "lowest_plasmon_eV": 7.07, "interband_onset_eV": null, "reflectance_percent": {"450 nm": 52, "550 nm": 54, "633 nm": 65, "650 nm": 67}, "permittivity_at_633_nm": {"ε1": -6.3, "ε2": 4.1}, "interband_ε2": {"0.5 eV": 76, "0.75 eV": 18, "1 eV": 8.2, "1.25 eV": 4.9, "1.5 eV": 3.4, "2 eV": 3.9, "3 eV": 5.2, "5 eV": 4.2}, "plasmonic_quality_−ε1/ε2_at_633_nm": 1.5, "colour_CIELAB": {"L*": 80, "a*": 5, "b*": 4, "C*": 6}, "sunlight_absorbed_by_an_opaque_piece_percent": 28, "daylight_through_a_10_nm_film_percent": 52, "width_of_hyperbolic_range_eV": 0.0, "absorption_of_a_small_sphere_in_water_um2_per_um3": {"400 to 700 nm": 31, "700 to 1350 nm": 7.3}, "mean_interband_ε2_from_800_to_2500_nm": 15}, "ground_state": {"method": "r²SCAN", "program": "dft", "energy_above_hull_meV_per_atom": 76, "magnetic_order": "none"}, "notes_on_the_results": {"notes": ["The free electrons' plasma energy is 6.40 eV (7.1 across c and 4.7 along c). The plasmon is given for light polarised across c, where the crystal conducts best. With the transitions between bands, the lowest plasmon lies at 7.07 eV, where that polarisation's ε₁ rises through zero and ε₂, with the free electrons' part, is 1.4. By axis, the lowest plasmons are: 7.07 eV across c and none under 8 eV (a zero at 1.72 eV is too damped) along c.", "Up to 8 eV, the mean ε₂ of the transitions between bands has a local peak of 7.6 at 2.5 eV. For light polarised across c, the ε₂ of the transitions between bands is already over 1 at 0.3 eV, the lowest energy that is looked at, so no onset is given. A clear window, in which it stays under 1 just above the plasmon, is looked for only where the plasmon lies under 5 eV.", "At 633 nm, by axis, ε is −11 + 3.4i across c and 2.9 + 5.4i along c. Depending on the polarisation, it reflects 85% across c and 25% along c, a contrast of 59 points by the unrounded values.", "Between 0.5 and 5 eV, a small sphere of it in water absorbs with its most prominent peak at 1.56 eV, where its cross-section for each volume is 15 μm² per μm³ and ε is −3.0 + 3.8i for the polarisation that absorbs most. By 5 eV that cross-section has risen further, to 96. The sphere's plasmon needs ε₁ near −3.5 and a small ε₂.", "From 2.89 eV to 5.06 eV, ε₁ is negative for one polarisation and positive for another, and that is the widest of several such stretches. But to count as hyperbolic it has to be larger in size than ε₂ in both, and no such range is 0.05 eV wide. Within that stretch it comes nearest at 3.32 eV, where ε is −3.3 + 4.6i across c and 2.4 + 5.7i along c."]}, "run_times": {"this_property": ["r²SCAN single point with independent-particle optics (4 atoms, 700 k-points, 175-point k-mesh for the optics, 65 bands, k·p interpolation between the k-points): 1.7 min on 4 vCPUs (Intel Xeon)."]}}